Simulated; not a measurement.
{"material": "amorphous Zr₈₁Ba₁₉ oxide", "nominal_atomic_percent": {"Ba": 6.76, "O": 64.41, "Zr": 28.83}, "how_its_cells_were_made": "The learned potential PET-MAD-S 1.6 cooled 6 melts of about 101 atoms (starting temperature 3800 to 4300 K) at 84 to 94 K/ps, with its pressure corrected to DFT's, to 45% of their starting temperature, and then to 300 K in a few ps. VASP, in r²SCAN+rVV10 without spin, then relaxed each glass's atoms and volume at 0 K. Springs kept the hot anions from pairing. So fast a quench leaves more disorder than a real glass has, and the composition may really crystallise or unmix.", "cell": "Number 2 of 6. One cell's values scatter about the glass's.", "atoms_in_the_cell": {"Ba": 7, "O": 65, "Zr": 29}, "structure": {"method": "A learned potential's quench, last relaxed in r²SCAN+rVV10 by our DFT code.", "cubic_cell_side_angstrom": 11.363, "positions_angstrom": {"Ba": [[4.94, 0.96, 1.87], [9.82, 4.08, 5.54], [10.05, 10.82, 9.96], [10.5, 7.82, 4.36], [1.81, 2.19, 11.02], [10.25, 6.58, 0.69], [4.56, 0.6, 6.91]], "O": [[1.6, 9.73, 8.89], [7.28, 5.64, 4.74], [11.08, 11.2, 7.32], [1.65, 10.95, 11.34], [6.0, 8.17, 10.02], [10.44, 8.9, 6.78], [4.0, 3.84, 0.32], [4.46, 3.43, 5.42], [2.99, 6.64, 9.04], [7.48, 7.1, 0.44], [10.96, 5.67, 3.23], [9.76, 3.62, 0.05], [8.88, 3.26, 8.26], [0.56, 2.61, 4.3], [6.68, 11.32, 5.49], [9.2, 5.78, 9.63], [4.28, 1.22, 10.75], [6.84, 10.81, 2.89], [5.82, 6.79, 7.81], [2.77, 4.04, 9.01], [0.87, 7.37, 7.76], [6.83, 2.46, 0.32], [4.74, 10.06, 0.48], [2.04, 11.27, 6.24], [11.11, 4.99, 7.77], [10.4, 8.87, 2.02], [2.68, 5.94, 5.99], [3.16, 7.11, 3.04], [3.77, 6.5, 0.47], [11.34, 2.22, 9.14], [4.34, 9.85, 4.57], [7.22, 2.78, 5.73], [2.43, 4.29, 3.5], [10.69, 8.25, 9.82], [8.09, 10.09, 0.33], [2.53, 0.89, 8.77], [8.16, 7.66, 8.28], [8.04, 5.05, 1.99], [3.33, 8.54, 6.94], [0.65, 11.03, 3.42], [6.72, 2.6, 3.18], [1.36, 8.17, 0.64], [6.08, 2.1, 8.55], [2.68, 9.88, 2.36], [7.76, 8.99, 5.87], [8.74, 1.11, 2.39], [1.67, 8.82, 5.01], [3.3, 8.68, 10.42], [10.53, 11.28, 1.26], [5.58, 7.61, 5.02], [1.65, 4.82, 1.08], [5.48, 8.04, 1.97], [9.26, 10.71, 4.24], [0.8, 5.75, 10.07], [3.24, 1.23, 4.06], [9.84, 3.2, 3.02], [5.37, 5.15, 2.9], [6.15, 4.83, 9.92], [9.24, 6.44, 6.33], [7.86, 8.33, 3.13], [4.63, 10.17, 8.67], [0.55, 2.22, 1.71], [9.19, 1.3, 5.81], [8.33, 11.36, 8.0], [1.67, 3.11, 6.73]], "Zr": [[1.05, 1.37, 7.64], [9.24, 10.58, 6.38], [7.28, 7.11, 6.39], [2.56, 2.91, 4.92], [6.92, 6.58, 2.61], [2.75, 5.2, 10.62], [3.46, 7.61, 5.13], [3.39, 10.81, 10.11], [8.88, 10.26, 2.19], [6.48, 8.95, 0.39], [6.1, 4.0, 4.52], [4.43, 8.13, 8.61], [8.38, 3.17, 1.5], [7.18, 6.48, 9.75], [7.76, 1.87, 7.51], [1.34, 7.94, 9.88], [10.8, 1.28, 2.97], [1.81, 5.33, 7.7], [2.48, 10.7, 4.28], [10.26, 3.99, 9.46], [3.51, 8.44, 1.2], [5.48, 2.95, 10.36], [0.75, 9.99, 1.53], [0.51, 4.07, 2.67], [3.52, 5.34, 2.13], [7.76, 1.13, 4.28], [10.12, 7.03, 8.1], [6.35, 9.51, 4.39], [1.12, 9.42, 6.99]]}}, "density": {"method": "The volume that VASP's r²SCAN+rVV10 gave after the learned potential's quench.", "known_error": "It was 4% from the measured density (root mean square) in 45 oxide glasses and dense films.", "g_per_cm3": 5.26}, "thermal_conductivity": {"method": "Calculated by the harmonic theory of Allen and Feldman, in r²SCAN+rVV10 without spin, by our plane-wave PAW DFT code. That relaxed the cell's atoms again at its volume, to 0.003 eV/Å, and found its force constants by perturbation theory, at 500 eV and Γ. They were interpolated to 4×4×4 wavevectors, with the long-ranged forces of the Born charges. A mode's diffusivity sums its couplings to the others by the heat flux, and we gave that sum's delta function a Gaussian's standard deviation of 1 meV, which is four spacings of the lower half of the modes. The modes have Bose–Einstein statistics, and the structure is frozen at every temperature. Anharmonicity, the long free paths of sound waves, any electrons' heat and a film's interfaces are left out.", "known_error": "It usually reads low, and it failed its check on films. For about 55 bulk oxide glasses at room temperature, it gave a median 0.8 of the measured value, and 0.65 to 1.1 for eight in ten. About a quarter of those were measured as diffusivities, which we multiplied by our own heat capacities. For 19 oxide and nitride films the median was 0.8 too, but that range was 0.5 to 1.6, and it predicted the changes between one laboratory's films no better than assuming none. In–Zn and In–Ga–Zn oxides read 0.45 to 0.75, and no oxide of Hf or Zr could be checked. Other temperatures are nearly unchecked, and the cold values can be much lower still, as Si₃N₄'s was at 100 K.", "at_300_k_w_per_m_k": 0.802, "along_x_y_and_z_at_300_k_w_per_m_k": [0.82, 0.78, 0.807], "by_temperature_w_per_m_k": {"100 K": 0.405, "150 K": 0.563, "200 K": 0.674, "250 K": 0.75, "300 K": 0.802, "400 K": 0.866, "500 K": 0.901, "600 K": 0.922}}, "dielectric_response": {"method": "Perturbation theory in r²SCAN+rVV10 by our DFT code, on a shifted 2×2×2 mesh, with the ions' part from the harmonic modes at Γ. One soft mode can dominate that part in a cell.", "known_error": "These weren't themselves checked against measurements. In 356 oxide cells both constants were a median 2% above those of a method in VASP, whose static constant erred by about 25% against measured oxides. That one was 1.6 to 1.8 times too high for five of nine films with much La or Zr, and only 0.4 to 0.6 of the four highest measured constants, those of Nb₂O₅, SrTa₂O₆, LaLuO₃ and a bismuth borate.", "electronic_dielectric_constant": 4.22, "static_dielectric_constant": 20.7, "mean_born_charges_e": {"Ba": 2.8, "O": -2.52, "Zr": 4.96}}, "run_times": ["r²SCAN+rVV10 relaxation, perturbation theory with a field and Allen–Feldman sums in our DFT code (101 atoms): 666 s on 16 vCPUs (AMD EPYC)."]}